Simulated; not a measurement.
{"formula": "Y2MnSe4", "space_group": "Fd-3m", "property": "relaxed structure and formation energy", "method": {"name": "r²SCAN+rVV10", "program": "dft", "known_error": "On compounds with a large volume per atom in our tests, it missed measured formation enthalpies by 0.06 eV per atom and volumes by 1.7% on average. Its competing phases and elements may have used any of our builds. Put on one zero, their energies agreed within 0.13 meV per atom in nine of ten, but about one magnetic run in fifty ended in another state."}, "notes": ["A learned potential took the relaxation's first steps, and DFT finished it. No distortion of lower symmetry was looked for, except any that an order of spins or orbitals brings, so the crystal may be unstable against one.", "The hull is built from a list of measured and predicted phases of these elements, in the same method. Most of those were relaxed by a learned potential and then loosely by DFT, which in a few left the potential's cell as it was.", "In our tests the cohesive energies of 22 transition metals missed by 0.4 eV per atom on average, and a compound carries its elements' errors in proportion.", "Our list of phases has no other structure of this formula, so none was compared.", "Its gap is called direct or indirect in the zone of the magnetic cell, which is twice as large as the crystal's primitive cell and folds its bands.", "Without a U, the gap in r²SCAN+rVV10 of a compound with moments on an open d shell can be several times too narrow.", "r²SCAN+rVV10 can choose the wrong magnetic order, or give one to a crystal that really has none."], "structure": {"origin_choice": 2, "cell": {"a": 11.53}, "sites": [["Y", "16c", 0, 0, 0], ["Mn", "8b", 0.375, 0.375, 0.375], ["Se", "32e", 0.247, 0.247, 0.247]], "relaxed_in": "r²SCAN+rVV10", "before_relaxation": {"source": "a calculated one, made by putting other elements into a structure from the Materials Project or the Crystallography Open Database and relaxing it with the learned potential PET-OMat", "space_group": "Fd-3m", "origin_choice": 2, "cell": {"a": 11.599}, "sites": [["Y", "16c", 0, 0, 0], ["Mn", "8b", 0.375, 0.375, 0.375], ["Se", "32e", 0.2472, 0.2472, 0.2472]]}}, "values": {"formation_energy_eV_per_atom": -1.811, "energy_above_hull_meV_per_atom": 20, "cohesive_energy_eV_per_atom": 5.09, "band_gap_eV": 1.51, "gap_is_direct": true, "least_direct_gap_eV": 1.51, "density_g_per_cm3": 4.75, "volume_Å3_per_atom": 27.37, "magnetic_order": "antiferromagnetic", "kind_of_order_is_decided_in_this_method": true, "net_moment_μB_per_formula_unit": 0.0, "dimensions_of_bonding": 3, "is_polar": false, "nearest_neighbours_Å": {"Mn–Se": 2.56, "Y–Se": 2.85}, "neighbours": {"Y": "6 Se at 2.85 Å [YSe₆ octahedron]", "Mn": "4 Se at 2.56 Å [MnSe₄ tetrahedron]", "Se": "1 Mn at 2.56 Å and 3 Y at 2.85 Å"}, "lowest_mixture_of_other_formulas": [{"formula": "Y2Se3", "space_group": "Fddd", "share_of_atoms": 0.714, "formation_energy_eV_per_atom": -2.192, "structure_is_from": "the Materials Project"}, {"formula": "MnSe", "space_group": "P6_3/mmc", "share_of_atoms": 0.286, "formation_energy_eV_per_atom": -0.93, "structure_is_from": "the Materials Project"}], "energy_above_that_mixture_meV_per_atom": 20}, "notes_on_the_results": {"notes": ["Through its 6 Se, Y shares edges with 6 Y, and corners with 6 Mn. Through its 4 Se, Mn shares corners with 12 Y.", "The formation energy is relative to hcp Y (ferromagnetic in r²SCAN+rVV10, unlike the real metal; the moments lower that metal by about 40 meV per Y atom), antiferromagnetic δ-Mn (lower in r²SCAN+rVV10 than its usual form) and trigonal Se.", "The relaxed crystal is itself among the listed phases, one built by analogy with a form of Lu₂MnSe₄."]}, "run_times": {"relaxation_and_ground_state": ["The learned potential PET-OMat, first guess at the structure, which DFT may not use (14 atoms): 7 s on 4 vCPUs (AMD EPYC).", "r²SCAN+rVV10 single point, 6 runs (14 atoms, spin-polarised): from 9 s (3×3×3 k-mesh, light settings) to 18 s (128 k-points) on 4 vCPUs (AMD EPYC), summing to 75 s.", "r²SCAN+rVV10 single point, 5 runs (28 atoms, spin-polarised): from 8 s (16 k-points, light settings) to 37 s (64 k-points) on 16 vCPUs (AMD EPYC), summing to 89 s.", "r²SCAN+rVV10 relaxation (14 atoms, 4×4×4 k-mesh, spin-polarised, 5 steps): 13 s on 16 vCPUs (AMD EPYC).", "r²SCAN+rVV10 single point with band energies, 2 runs (28 atoms, 64 k-points, spin-polarised): 39 s (bands at 5 k-points) and 94 s (bands at 44 k-points) on 16 vCPUs (AMD EPYC).", "Together these used 68 vCPU-minutes."]}}